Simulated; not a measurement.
{"formula": "SrLa2PtO6", "space_group": "P2_1/c", "property": "refractive index and optical absorption", "method": {"name": "r²SCAN by independent particles, moved to HSE06's gap, without excitons, local fields, phonons or spin–orbit coupling", "program": "dft", "known_error": "In our tests on 54 crystals with direct gaps over 1.2 eV, it missed the refractive index measured below the gap by 3% on average, while Abbe numbers were about a quarter too high, and absorption near the edge was often only half the measured."}, "notes": ["If p, d or f levels of Pt form a band edge, spin–orbit coupling mixes them, which can brighten a weak or forbidden transition, though not one that parity forbids, and can shrink the spread between polarisations. r²SCAN misplaces the f levels of La, so the transitions from or to them are unreliable.", "If this gap lies between the filled and the empty d levels of Pt, excitations within that shell can absorb light far below it.", "The onsets share the error of HSE06's gap. We have no test on such crystals, and in our tests on nine compounds of Pd, Pt or Ir without moments, none an oxide, fluoride or chloride, HSE06 missed the measured gap by 0.3 eV on average, either way.", "Coordinates of k are in the reciprocal axes of the conventional cell.", "The remaining notes are on the crystal's structure and ground state.", "In our tests on compounds of Rh, Ir, Pd, Pt or Au with oxygen or a halogen, the gap in r²SCAN was typically 30 to 50% narrower than HSE06's, which may itself be too wide.", "With spin–orbit coupling a gap in r²SCAN is usually too narrow, so it needn't be nearer the real one than the gap without."], "caution": "Some of these results are doubtful; see the notes after them.", "values": {"refractive_index_at_long_wavelengths": 2.13, "electronic_permittivity": 4.52, "refractive_index_at_589_nm": 2.18, "refractive_index_at_589_nm_by_polarisation": {"at 45° from c": 2.15, "at 11° from a": 2.18, "along b": 2.2}, "birefringence_at_long_wavelengths": 0.049, "birefringence_at_589_nm": 0.052, "abbe_number": 30, "onset_of_direct_absorption_at_1_per_μm_eV": 4.04, "onset_above_band_gap_eV": 0.13, "onset_of_direct_absorption_at_10_per_μm_eV": 5.46, "direct_absorption_at_589_nm_per_μm": 0, "efficiency_of_an_ideal_solar_cell_0.5_μm_thick_by_direct_absorption_percent": 0.0}, "structure": {"cell": {"a": 5.748, "b": 6.116, "c": 10.08, "beta": 124.3}, "sites": [["Sr", "2a", 0, 0, 0], ["La", "4e", 0.2651, 0.0581, 0.745], ["Pt", "2d", 0.5, 0, 0.5], ["O", "4e", 0.1504, 0.0633, 0.2769], ["O", "4e", 0.2634, 0.6744, 0.0533], ["O", "4e", 0.411, 0.2219, 0.0761]], "relaxed_in": "r²SCAN", "starting_structure": "a guess, made by putting other elements into a known structure and scaling its cell"}, "ground_state": {"method": "r²SCAN", "program": "dft", "energy_above_hull_meV_per_atom": 38, "magnetic_order": "none"}, "notes_on_the_results": {"notes": ["Every transition is moved up by 1.29 eV, which makes the least direct gap 3.94 eV, as in HSE06. The band gap in HSE06 is 3.91 eV, and without phonons nothing is absorbed between the two.", "The transition across r²SCAN's least direct gap, at the zone-boundary point k = (0.5, 0.5, −0.5), is forbidden or nearly so: its Kane energy 2|p|²/m is under 0.01 eV. The first transition at that point whose mean Kane energy is 1 eV or more lies 1.65 eV higher.", "Some polarisation reaches 1 per μm at 3.98 eV, and at 4.20 eV all of them do, a spread of 0.22 eV. The first polarisation lies nearly perpendicular to the ab plane and the last at 4° from a, 90° apart.", "Up to 11 eV, the mean ε₂, smoothed, has peaks of 0.81 at 4.5 eV, 6.3 at 6.2 eV, 8.2 at 7.8 eV and 4.6 at 9.2 eV.", "Spin–orbit coupling, which is left out, narrows the least direct gap by 0.10 eV, and may move the onsets by as much."]}, "run_times": {"this_property": ["HSE06 single point with band energies (20 atoms, 36 k-points, bands at 7 k-points): 42 s on 16 vCPUs (AMD EPYC).", "r²SCAN single point with independent-particle optics, 2 runs (20 atoms, 60 k-points): 31 s (1 k-point for the optics, 101 empty bands) and 13 min (130 empty bands) on 4 vCPUs (AMD EPYC).", "Together these used 66 vCPU-minutes."]}}